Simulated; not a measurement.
{"series": "decomposition of an adsorbed fragment, as the site changes (reaction: SbH₂* → SbH* + H*; crystal: Ge; face: (001)-2×1; cover of the other sites: none; other atom's group: H)", "what_changes": "the site", "about": "These values are gathered from the members' own records, and the series may have further members that aren't given here. A pair of members is compared in the methods that have both. The methods disagree on it if two put it in opposite orders, each by more than any stated margin, and it's otherwise too close to tell if one is within that margin. Signs are counted likewise. A percentage is null where the mean size is within the margin. Agreement between methods doesn't show that they're right.", "quantities": [{"quantity": "the reaction energy, in eV", "methods_and_checks": ["Plane-wave PAW DFT on slabs in the DFT code, with no zero-point terms. A learned potential proposed the structures, r²SCAN+rVV10 converged them, and any other method is a single point on those. This sort of step missed our check against measurements. Against a barrier that we estimated from the measured lifetime of SiH₃ on Si(001) and an assumed prefactor, with zero-point terms added and the lowest of our mechanisms, r²SCAN+rVV10 was 0.34 eV too low (36% of its size). On the same structures the error was 0.34 eV (37%) in HSE06-D3(BJ), 0.53 eV (56%) in rev-vdW-DF2, 0.40 eV (43%) in RPBE. RPBE has no dispersion term, so can put a state that dispersion binds, as it does a large adsorbed molecule, far too high. The methods' agreement is therefore also counted without it."], "members": [{"member": "at neighbouring atoms of two dimers in one row (Ge–SbH₂ and Ge–H)", "note": "Its own record lists a doubt. In rev-vdW-DF2 and RPBE another of its products lies lower.", "r²SCAN+rVV10": -0.65, "HSE06-D3(BJ)": -0.48, "rev-vdW-DF2": -0.11, "RPBE": -0.09}, {"member": "at the two atoms of one dimer (Ge–SbH₂ and Ge–H)", "r²SCAN+rVV10": -0.75, "HSE06-D3(BJ)": -0.66, "rev-vdW-DF2": -0.55, "RPBE": -0.5}], "agreement": {"margin": 0.03, "all methods but RPBE": {"on_each_member's_sign": {"agree": 2, "disagree": 0}, "on_each_pair's_order": {"agree": 1, "disagree": 0}}, "all methods": {"on_each_member's_sign": {"agree": 2, "disagree": 0}, "on_each_pair's_order": {"agree": 1, "disagree": 0}}, "HSE06-D3(BJ) against r²SCAN+rVV10": {"on_each_member's_sign": {"agree": 2, "disagree": 0}, "on_each_pair's_order": {"agree": 1, "disagree": 0}, "mean_difference": 0.13, "mean_absolute_difference_as_percent_of_the_mean_size": 18.6, "mean_absolute_difference_in_changes_between_members_as_percent_of_their_mean_size": 80.0}, "rev-vdW-DF2 against r²SCAN+rVV10": {"on_each_member's_sign": {"agree": 2, "disagree": 0}, "on_each_pair's_order": {"agree": 1, "disagree": 0}, "mean_difference": 0.37, "mean_absolute_difference_as_percent_of_the_mean_size": 52.9, "mean_absolute_difference_in_changes_between_members_as_percent_of_their_mean_size": 340.0}, "RPBE against r²SCAN+rVV10": {"on_each_member's_sign": {"agree": 2, "disagree": 0}, "on_each_pair's_order": {"agree": 1, "disagree": 0}, "mean_difference": 0.405, "mean_absolute_difference_as_percent_of_the_mean_size": 57.9, "mean_absolute_difference_in_changes_between_members_as_percent_of_their_mean_size": 310.0}}}]}